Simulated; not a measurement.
{"formula": "VCo2Ni", "space_group": "R-3m", "property": "magnetocrystalline anisotropy and orbital moments", "method": {"name": "r²SCAN with spin–orbit coupling, in the projected form, by second variation, summed by tetrahedra, without the spins' canting", "program": "dft", "known_error": "On 20 ferromagnetic metals in our tests, given their measured structures and orders, it had the measured easy direction for 16 and the anisotropy constant within a factor of two for 10, but another order can reverse its sign. r²SCAN has no unique form for spins that can tilt. On 60 random magnets with small cells, in the DFT code but with smearing, older PAW data and coarser k-meshes, the spin–orbit part in its multicollinear form, which we trust less, differed from the projected form's by a median of 21%, and had the other sign for 6."}, "notes": ["The anisotropy field is 2K/M, the magnetic hardness is √(K/μ₀M²), and the bound on the energy product is for a coercivity as large as that field.", "The anisotropy is for 0 K, and includes the dipolar energy. We haven't tested the orbital moments against measurements.", "The remaining notes are on the crystal's structure and ground state.", "r²SCAN puts the magnetic metals Cr, Fe and Co too low in energy beside many of their compounds, so one that has been made can seem unstable, most of all where that element is among its competing phases.", "r²SCAN can give a metal moments that are too large, or that the real one lacks, and can choose the wrong order."], "values": {"anisotropy_constant_MJ_per_m3": 0.19, "anisotropy_energy_meV_per_magnetic_atom": 0.017, "easy_axis": "c", "direction_is_clear_of_the_k_point_error": true, "anisotropy_field_T": 1.5, "magnetic_hardness_parameter": 1.53, "bound_on_the_energy_product_kJ_per_m3": 20, "spin_magnetisation_T": 0.32, "orbital_moments_μB": {"spins along c": {"V1": -0.003, "V2": -0.015, "Co": 0.043, "Ni": 0.014}, "spins along a": {"V1": -0.015, "V2": -0.014, "Co": 0.044, "Ni": 0.012}}}, "structure": {"cell": {"a": 4.981, "c": 18.209}, "sites": [["V", "3a", 0, 0, 0], ["V", "6c", 0, 0, 0.2159], ["Co", "18h", 0.1628, 0.8372, 0.5559], ["Ni", "9e", 0.5, 0, 0]], "relaxed_in": "r²SCAN", "starting_structure": "a calculated one from the Materials Project"}, "ground_state": {"method": "r²SCAN", "program": "dft", "energy_above_hull_meV_per_atom": 14, "magnetic_order": "ferrimagnetic"}, "notes_on_the_results": {"notes": ["In the calculated order, spins are opposed in all of the Co–V2 pairs at 2.41 Å and in none of the Co–Co pairs at 2.43 Å. An element's sites are numbered as they come in the structure. The real crystal's pattern can be another.", "Spin–orbit coupling is added to the collinear state by second variation. In r²SCAN the spin moments within atomic spheres are V1 −1.02, V2 −0.93, Co 1.14, Ni 0.23 μB. The magnetic atoms are taken to be those of V1, V2 and Co.", "The easy axis is c. Spins at right angles to it, along a, cost 0.0168 meV per magnetic atom more, so K = 0.186 MJ/m³, to within about 0.018 from the k-points and how they are summed.", "In meV per magnetic atom, the energy along a less that along c is made of +0.0159 from spin–orbit coupling in second variation with smearing, +0.0032 from removing the smearing and −0.0023 from the dipolar fields between the atoms (without a sample's shape). Half the change in each element's spin–orbit energy is V −0.0040, Co −0.0094, Ni +0.0288. That splits what two elements cause together equally between them, and would add up to the first part if second order were exact.", "Orbital moments are means over a site's atoms, projected on orthogonalised (Löwdin) atomic orbitals, in second variation, and positive where parallel to the atom's spin.", "The dipolar part is summed over the spin density of the run without spin–orbit coupling. It leaves out each atom's field on itself, taking an atom to be all the points that lie nearest to it. With touching spheres as the atoms, it would be −0.0022 meV per magnetic atom, in place of −0.0023.", "In its projected form, r²SCAN sees the spin density only along the direction that is being tested, so a tilt of the spins away from that direction has no exchange field. Symmetry lets the spins cant when they lie along some of these directions. The projected form leaves out the energy of that canting, which can exceed the whole anisotropy, and reverse its sign.", "The finest k-mesh has 2,560 points. The directions' energies are summed on it by tetrahedra, which have no smearing but converge more slowly with the k-mesh. The density, the spin and orbital moments and the elements' shares have a Gaussian smearing of 0.1 eV. The PAW data and the cutoff, of 561 eV, are the defaults of the DFT code."]}, "run_times": {"this_property": ["r²SCAN single point (12 atoms, 320 k-points, spin-polarised): 30 s on 4 vCPUs (Intel Xeon).", "NumPy and SciPy, dipolar sum over the spin density: 8 s on 4 vCPUs (Intel Xeon).", "r²SCAN single point with force-theorem magnetic anisotropy, continued from the converged state (12 atoms, 320 k-points, 2,560-point k-mesh for the non-self-consistent bands, spin-polarised): 4.6 min on 4 vCPUs (Intel Xeon).", "Together these used 21 vCPU-minutes."]}}